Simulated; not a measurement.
{"formula": "Ga3O3N", "space_group": "P-6", "property": "Bader charges", "method": {"name": "r²SCAN, with Bader's analysis of the density", "program": "our DFT code", "known_error": "In our tests on over 100 crystals, our DFT code's and VASP's mean charges of an element differed by 0.01 e in the median, and by about 0.3 e at most, in perchlorates, where our DFT code's match a calculation with all the electrons."}, "notes": ["A Bader charge is not an oxidation state: in a salt it's usually smaller, and in an alloy it also counts how the atoms share the space.", "Our own script averages the atoms' charges, and gives any maximum of the density on a bond between two like atoms of a non-metal or metalloid to those atoms.", "The remaining notes are on the crystal's structure and ground state.", "The gap in r²SCAN is typically 20 to 30% too narrow, by our tests."], "caution": "The crystal's structure or ground state is in some doubt; see the notes after the results.", "structure": {"cell": {"a": 8.145, "c": 6.294}, "sites": [["Ga", "3j", 0.2621, 0.0998, 0], ["Ga", "3k", 0.2551, 0.0966, 0.5], ["Ga", "6l", 0.0709, 0.5721, 0.244], ["O", "1a", 0, 0, 0], ["O", "2h", "1/3", "2/3", 0.2698], ["O", "3k", 0.3784, 0.3653, 0.5], ["O", "6l", 0.3347, 0.027, 0.253], ["N", "1b", 0, 0, 0.5], ["N", "3j", 0.0036, 0.6452, 0]], "relaxed_in": "r²SCAN", "starting_structure": "a calculated one from the Alexandria database"}, "values": {"mean_charges_e": {"Ga": 1.88, "O": -1.33, "N": -1.65}, "mean_basin_volumes_Å3": {"Ga": 9.1, "O": 14.8, "N": 17.1}}, "ground_state": {"method": "r²SCAN", "program": "our DFT code", "energy_above_hull_meV_per_atom": 72, "magnetic_order": "none"}, "notes_on_the_results": {"notes": ["The remaining notes are on the crystal's structure and ground state.", "Another structure of this formula, one from the Materials Project in space group R-3m, lies 23 meV per atom below the crystal."]}, "run_times": {"this_property": ["Our DFT code, r²SCAN single point with Bader charges (28 atoms, 150 k-points): 15 s on 16 vCPUs (AMD EPYC)."]}}